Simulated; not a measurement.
{"formula": "Zr2Ru3Sb2", "space_group": "R3m", "property": "large polarons", "method": {"name": "r²SCAN, by Fröhlich's model and Feynman's solution of it, from the band masses, the Born charges and the vibrations at Γ", "program": "dft", "known_error": "In our tests on six simple semiconductors and halides, the electrons' coupling lay within 20% of the value that follows from measurements in five (listed by Devreese, arXiv:cond-mat/0004497) and was half of it in CuCl (whose measured phonon we took from memory), and holes, edges of d or f bands and compounds of Pb, Bi or Po weren't tested."}, "notes": ["Spin–orbit coupling is left out. Where an edge is made of the levels of Sb, other than s levels, it can change that carrier's mass severalfold, and the other values change with the mass.", "Masses are in electron masses, at the polar phonons' energy from each band edge, and α is the Fröhlich coupling. The model leaves out short-range forces, which can trap a carrier whatever its α.", "Here k is in the reciprocal vectors of the cell that is given."], "caution": "Some of these results are doubtful; see the notes after them.", "values": {"electron_frohlich_coupling": null, "electron_polaron_binding_meV": null, "electron_polaron_mass_m_e": null, "hole_frohlich_coupling": 0.258, "hole_polaron_binding_meV": 8.3, "hole_polaron_mass_m_e": 0.5, "mean_longitudinal_polar_phonon_meV": 32}, "structure": {"cell": {"a": 4.504, "c": 21.958}, "sites": [["Zr", "3a", 0, 0, 0], ["Zr", "3a", 0, 0, 0.4922], ["Ru", "3a", 0, 0, 0.1245], ["Ru", "3a", 0, 0, 0.6185], ["Ru", "3a", 0, 0, 0.8729], ["Sb", "3a", 0, 0, 0.2511], ["Sb", "3a", 0, 0, 0.7433]], "relaxed_in": "r²SCAN", "starting_structure": "a calculated one from the Open Quantum Materials Database"}, "ground_state": {"method": "r²SCAN", "program": "dft", "energy_above_hull_meV_per_atom": 0, "magnetic_order": "none"}, "notes_on_the_results": {"notes": ["ε∞ is 23.66 and ε₀ is 44.4, and 1/ε∞ − 1/ε₀, as a mean over directions, is 0.0197. The longitudinal polar modes that screen most lie at about 33 meV.", "Electrons, at a point near k = (0.21, 0.39, 0.99): the conductivity mass is 1.5, and α uses ⟨√m⟩² = 1.8. Summed over the polar modes, α is 0.54, and with a mean phonon of 32 meV the length √(ħ/2mω) is 8.2 Å. The polaron is bound by 17.5 meV, and its mass is 1.7. With the band's anisotropy, the coupling is taken to add to the polaron's mass as α = 0.64 would in a round band. By direction and band, the masses run from about 0.85 to 7.5 or more, so one mass stands for them only roughly. None of these numbers for the electrons counts as a value, since in r²SCAN another valley at a point near k = (0.47, 0.07, 0.5), or a flat stretch of the band, lies within 0.05 eV of their edge, and the model leaves that out.", "Holes, at Γ: the conductivity mass is 0.47, and α uses ⟨√m⟩² = 0.40, over 3 bands. Summed over the polar modes, α is 0.26, and with a mean phonon of 32 meV the length √(ħ/2mω) is 17.2 Å. The polaron is bound by 8.3 meV, and its mass is 0.50. By direction and band, the masses run from about 0.12 to 1.2 or more, so one mass stands for them only roughly.", "With so narrow a calculated gap, ε∞ and a light band's mass can be far off, and the polarons' values with them.", "The remaining notes are on the crystal's structure and ground state.", "Without spin–orbit coupling, a narrow gap in r²SCAN of a compound of Sb, Te, Hg or Tl can be too wide as well as too narrow."]}, "run_times": {"this_property": ["r²SCAN DFPT Γ-point phonons, permittivity and Born charges with their ground state (7 atoms, 196 k-points, further k-points of its own for the field's response): 42 s on 16 vCPUs (AMD EPYC).", "r²SCAN single point with band energies (7 atoms, 196 k-points, bands at 393 k-points): 11 s on 16 vCPUs (AMD EPYC).", "r²SCAN single point with band energies, 5 runs (7 atoms, 196 k-points): from 9 s (bands at 1 k-point) to 19 s (bands at 56 k-points) on 4 vCPUs (AMD EPYC), summing to 72 s.", "Together these used 19 vCPU-minutes."]}}